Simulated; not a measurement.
{"formula": "Sn", "space_group": "Fd-3m", "property": "relaxed structure and ground state", "method": {"name": "rVV10", "program": "VASP 6.6.1", "in_general": "The crystal is relaxed with density functional theory in VASP, a plane-wave PAW code, using rVV10, a nonlocal van der Waals functional, with spin. DFT starts from a learned potential's guess (PET-MAD or PET-OMat) where that lies near the starting structure, and from the starting structure too where the guess goes far. A few collinear magnetic orders are tried wherever a moment survives, and the relaxation keeps the starting symmetry unless such an order lowers it. All this is at 0 K, for perfectly ordered crystals, without zero-point energy, spin–orbit coupling or a Hubbard U. VASP gives the energies, forces and stresses, and our own optimiser moves the atoms and the cell, with the stress corrected for the finite cutoff."}, "notes": ["Formation energy: 0.000 eV per atom, from grey Sn (space group Fd-3m)."], "values": {"volume_Å3_per_atom": 37.37, "density_g_per_cm3": 5.28, "formation_energy_eV_per_atom": 0.0, "band_gap_eV": 0.0, "magnetic_order": "none"}, "structure": {"origin_choice": 2, "cell": {"a": 6.686}, "sites": [["Sn", "8a", 0.125, 0.125, 0.125]], "relaxed_in": "rVV10", "starting_structure": "a measured one from the Crystallography Open Database", "before_relaxation": {"space_group": "Fd-3m", "origin_choice": 2, "cell": {"a": 6.491}, "sites": [["Sn", "8a", 0.125, 0.125, 0.125]]}}, "measured": ["Measured at an unlisted temperature: a = 6.491 Å (Wyckoff, Crystal Structures, volume 1, 1963; COD 9008568). The relaxed volume is 9.3% larger."], "notes_on_the_results": {"notes": ["Relaxed Sn: space group Fd-3m, 2 atoms in the primitive cell, 37.37 Å³ per atom, 5.28 g/cm³", "Neighbours: Sn has 4 Sn at 2.90 Å [tetrahedron].", "Magnetism: no moments survive from a start with parallel spins.", "Band gap (rVV10): none, as the valence and conduction bands overlap, by at least 0.36 eV. The density of states at the Fermi level, averaged over about 0.1 eV, is 0.10 per eV per atom."]}, "run_times": {"this_calculation": ["VASP, rVV10 single point (2 atoms, 4×4×4 k-mesh, spin-polarised, light settings): 31 s on 16 vCPUs (AMD EPYC).", "The learned potential PET-OMat, finite-difference Hessian to precondition DFT's relaxation, 2 runs (2 atoms): 8 to 11 s each on 4 vCPUs (AMD EPYC).", "VASP, rVV10 relaxation, 2 runs (2 atoms, 3 steps): 57 s (9×9×9 k-mesh) and 2.2 min (11×11×11 k-mesh) on 16 vCPUs (AMD EPYC).", "VASP, rVV10 single point with band energies (2 atoms, 9×9×9 k-mesh, bands at 260 k-points): 39 s on 16 vCPUs (AMD EPYC).", "Together these used 70 vCPU-minutes."]}}